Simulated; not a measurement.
{"formula": "K3P6N11", "space_group": "P4_132", "property": "point defect", "of": {"defect": "O on N's site", "site": ["N", "12d", 0.125, 0.1976, 0.4476]}, "method": {"name": "r²SCAN supercell at one k-point, searched from several starting structures in PBEsol, relaxed in VASP, given its energies by single points in our DFT code, corrected for its size, and set against HSE06's band edges", "program": "VASP 6.6.1 for the supercells' structures, with our DFT code for their energies, our DFT code for the band edges and the permittivity, and pydefect 0.10.1 for the correction", "known_error": "Twenty donors' levels were 0.15 eV from measured ones on average, but the seven deeper than 0.1 eV were 0.4 off and the worst 1.4; formation energies were 0.5 eV off for Schottky and Frenkel pairs, nearly all in halides, and a like calculation of neutral oxygen vacancies was 0.8 eV off. All those tests but the oxygen vacancies' had VASP's energies for the supercells, and not our DFT code's. The cells weren't relaxed again in our DFT code, which would usually change the energies only slightly."}, "notes": ["Charges from +1 to −1 were calculated, in a supercell of 80 atoms whose images lie 10.4 Å apart. There, at one mean-value k-point, away from Γ, VASP relaxed 13 defect structures with PBEsol, and then, with r²SCAN, the best at each charge that the defect held. A relaxation stops, often at its first step in the second functional, once it is predicted to gain under 4 meV more in the first or 8 meV in the second, and that gain is counted. One that runs out of steps may have up to 50 meV left. The size correction (after Kumagai and Oba) uses a static permittivity of 8.5. Of three sites it is on the one that is lowest at a charge of +1, by 0.11 and 0.98 eV in PBEsol. Its other charges were started only there, and on another site its levels may differ.", "The remaining notes are on the crystal's structure and ground state.", "The gap in r²SCAN is typically 20 to 30% too narrow, by our tests."], "caution": "Some of these results are doubtful; see the notes after them.", "values": {"host_band_gap_eV": 5.39, "stable_charges": [1, -1], "transition_levels": [{"charges": "+1/-1", "above_valence_band_eV": 3.53, "below_conduction_band_eV": 1.86}], "formation_energy_with_fermi_level_at_valence_band_top_eV": {"+1": -1.14, "0": 2.94, "-1": 5.93}, "formation_energy_with_fermi_level_in_mid_gap_eV": 1.56, "growth_for_these_energies": {"chemical_potentials_from_elements_at_0_K_eV": {"O": -4.01, "N": -0.96}, "in_equilibrium_with": ["solid K₃P₇ (structure by analogy)", "solid K₂P₃ from the Materials Project", "solid K₃PO₄ from the Materials Project"]}}, "structure": {"cell": {"a": 10.409}, "sites": [["K", "4a", 0.375, 0.375, 0.375], ["K", "8c", 0.7506, 0.7506, 0.7506], ["P", "24e", 0.0334, 0.8221, 0.5516], ["N", "8c", 0.2037, 0.2037, 0.2037], ["N", "12d", 0.125, 0.1976, 0.4476], ["N", "24e", 0.0139, 0.3556, 0.2791]], "relaxed_in": "r²SCAN", "starting_structure": "a calculated one from the Materials Project"}, "ground_state": {"method": "r²SCAN", "program": "our DFT code", "energy_above_hull_meV_per_atom": 0, "magnetic_order": "none"}, "notes_on_the_results": {"notes": ["Aligned by the mean electrostatic potential, HSE06's valence-band top lies 0.64 eV below r²SCAN's, and its conduction-band bottom 0.17 eV above r²SCAN's, whose gap is 4.58 eV with the supercell's settings. Unless it is said below, a deep level stays put while those edges move, so its depth changes by that edge's shift.", "The formation energies and levels are from single points in our DFT code with r²SCAN, at the same k-point, on the structures that VASP relaxed: the perfect cell's and the defect's at charges of +1, 0 and −1. The elements' energies are our DFT code's too, as the chemical potentials are. The structures, the spins and the orbitals that decide which states count are VASP's. So are r²SCAN's own gap and band edges above.", "The level (+1/−1) takes more than one electron at once (negative U), and there the charge 0 lies 0.54 eV higher.", "At a charge of +1, it has 2 P at 1.65 Å, where N had 2 P at 1.63 Å. At a charge of −1, it has 1 P at 1.56 Å, where N had 2 P at 1.63 Å (of which 1 P is now 2.71 Å away), and lies 1.0 Å off the site.", "By these energies the crystal can't form from N₂ at 1000 K and 1 bar (−1.03 eV for N), so the growth that needs the least of that gas is taken, whether or not it is the best.", "With the Fermi level less than 1.14 eV above the valence-band top its energy is below zero, so it would form until it had pushed the Fermi level back.", "Only the nearest neighbours are listed, so longer bonds may be left out. HSE06 often makes so wide a gap too narrow, by a few tenths of an eV or, in the widest, by over 2 eV, so levels may lie further from one edge or both than is given, and one just inside the true gap may be missed. The edges' error also passes into the formation energies of charged states, and of those with a shallow or localised carrier."]}, "run_times": {"this_property": ["Our DFT code, r²SCAN single point (80 atoms, 3×3×3 k-mesh): 14 s on 16 vCPUs (Intel Xeon).", "Our DFT code, HSE06 single point (80 atoms, 4 k-points): 1.7 min on 32 vCPUs (Intel Xeon).", "Our DFT code, r²SCAN single point with band energies (80 atoms, 3×3×3 k-mesh, bands at 4 k-points): 13 s on 16 vCPUs (AMD EPYC).", "Our DFT code, r²SCAN DFPT Γ-point phonons, permittivity and Born charges with their ground state (80 atoms, 3×3×3 k-mesh, further k-points of its own for the field's response): 4.7 min on 16 vCPUs (AMD EPYC).", "pydefect, finite-size charge corrections, 13 runs: 2 to 3 s each on 4 vCPUs, summing to 27 s.", "Our DFT code, r²SCAN single point, 4 runs (80 atoms, 1 k-point): from 21 s (charged cell) to 2.7 min on 4 vCPUs (Intel Xeon), summing to 4.3 min.", "Its runs, timed or not, include those on the perfect crystal, and any on an element, but not those behind its hull of competing phases."]}}